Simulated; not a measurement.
{"formula": "LaYPd2Ga2", "space_group": "P-3m1", "property": "plasma frequency and Fermi velocity", "method": {"name": "r²SCAN", "program": "The DFT code and BoltzTraP2 26.3.1", "known_error": "In our tests on 28 metals, its plasma frequencies missed the measured ones by 13% in the median and were mostly too high, most of all in the magnets Fe and FeSn, at 1.7 and 2.6 times the measured."}, "notes": ["BoltzTraP2 interpolated the bands from 3934 irreducible k-points. The sums over the Fermi surface are at 300 K, without spin–orbit coupling. The plasma frequency is Drude's, unscreened. All electrons are taken to have one mean free path λ, which isn't calculated. Correlations that make electrons heavier are left out."], "structure": {"cell": {"a": 4.497, "c": 7.313}, "sites": [["La", "1a", 0, 0, 0], ["Y", "1b", 0, 0, 0.5], ["Pd", "2d", "1/3", "2/3", 0.2807], ["Ga", "2d", "1/3", "2/3", 0.7205]], "relaxed_in": "r²SCAN", "starting_structure": "a calculated one from the Alexandria database"}, "values": {"plasma_frequency_eV": 4.18, "rms_fermi_velocity_1e5_m_per_s": 4.22, "resistivity_times_mean_free_path_1e-16_ohm_m2": 12.8, "lowest_plasma_frequency_eV": 3.95, "highest_plasma_frequency_eV": 4.29, "resistivity_times_mean_free_path_along_best_axis_1e-16_ohm_m2": 12.4, "resistivity_times_mean_free_path_along_worst_axis_1e-16_ohm_m2": 13.0}, "ground_state": {"method": "r²SCAN", "program": "dft", "energy_above_hull_meV_per_atom": 32, "magnetic_order": "none"}, "notes_on_the_results": {"notes": ["The plasma frequency is 4.29 eV in the ab plane and 3.95 along c, with a root mean square of 4.18. On their own k-mesh, these sums have 0.80 states per eV and atom at the Fermi level.", "The resistivity times λ is 13.0 × 10⁻¹⁶ Ω m² in the ab plane and 12.4 along c, with a harmonic mean of 12.8."]}, "run_times": {"this_property": ["r²SCAN single point with band energies, 2 runs (6 atoms, 450 k-points): 16 s (bands at 82 k-points) and 22 s (bands at 202 k-points) on 4 vCPUs (AMD EPYC).", "r²SCAN single point with band energies, 8 runs (6 atoms, 450 k-points): from 11 s (bands at 320 k-points) to 33 s (bands at 1,967 k-points) on 16 vCPUs (AMD EPYC), summing to 2.3 min.", "BoltzTraP2, band interpolation and Boltzmann transport, 4 runs (6 atoms): from 7 s (5 bands, 82 irreducible k-points) to 21 s (6 bands, 1,410 irreducible k-points) on 4 vCPUs (AMD EPYC), summing to 46 s.", "BoltzTraP2, band interpolation and Boltzmann transport (6 atoms, 6 bands, 3,934 irreducible k-points): 67 s on 32 vCPUs (AMD EPYC).", "Together these used 78 vCPU-minutes."]}}